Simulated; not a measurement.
{"formula": "CrV3S6", "space_group": "P-1", "property": "orbital make-up of the electronic states", "method": {"name": "r²SCAN, with Löwdin's projections of the states", "program": "our DFT code", "known_error": "In our tests on 61 crystals, our DFT code and VASP agreed within 0.05 eV on a centre and 1 point on a share nine times in ten, but another choice of orbitals often changes a share by 10 to 60% of itself, and typically moves a centre by 0.1 eV, or by 0.3 for an early metal's d and 0.7 for a metal's p."}, "notes": ["Our DFT code projects the states on free atoms' orbitals, made orthogonal by Löwdin's method, and our own script averages over energy, so counts and shares are approximate.", "A shell's centre is the mean energy of the middle 80% of its filled states, over all its element's atoms, and its marks are the means around their 10% and 90% points. Its count includes its share of the bonds, so a formally empty shell has one too.", "Energies are from the Fermi level, and states are counted down to −17 eV. A shell may have gaps between its marks, so its centre is a mean and needn't be a level. Weight in a distant band can pull a mark far out, and the centre too.", "Densities of states are of both spins, and are converged to about 5%, except beside narrow peaks and in dips. Those at the Fermi level are averaged over about 0.1 eV, so beside a steep edge they take in its tail.", "The rest of the states lies in shells that aren't named, such as most elements' outer s, or in no orbital, as between the atoms. Most metals' empty p shells aren't projected on, so their neighbours' counts and shares take in part of that weight.", "The remaining notes are on the crystal's structure and ground state.", "Without a U, r²SCAN can turn an insulating sulfide or selenide with moments into a metal, as r²SCAN did GaV₄S₈ in our tests, though most such metals had no gap in HSE06 either.", "r²SCAN can give a metal moments that are too large, or that the real one lacks, and can choose the wrong order."], "caution": "The crystal's structure or ground state is in some doubt; see the notes after the results.", "values": {"filled_shells": {"Cr 3d": {"electrons_per_atom": 4.8, "centre_eV": -2.9, "lower_mark_eV": -6.1, "upper_mark_eV": -1.0}, "V 3d": {"electrons_per_atom": 3.7, "centre_eV": -2.27, "lower_mark_eV": -6.1, "upper_mark_eV": -0.3}, "S 3p": {"electrons_per_atom": 4.6, "centre_eV": -3.7, "lower_mark_eV": -5.7, "upper_mark_eV": -1.6}}, "states_at_the_fermi_level_per_eV_per_atom": 0.27, "mean_states_per_eV_per_atom_in_ranges_from_the_fermi_level": {"−1.5 to 0 eV": 0.54, "−0.3 to 0 eV": 0.53, "0 to 0.3 eV": 0.32, "0 to 1.5 eV": 0.44}, "shares_at_the_fermi_level_percent": {"V 3d": 67, "S 3p": 27, "Cr 3d": 4, "the rest": 3}, "states_at_the_fermi_level_per_eV_per_atom_of_its_element": {"Cr 3d": 0.11, "V 3d": 0.59, "S 3p": 0.12}}, "structure": {"cell": {"a": 5.856, "b": 5.934, "c": 6.562, "alpha": 90.07, "beta": 115.7, "gamma": 120.33}, "sites": [["Cr", "1a", 0, 0, 0], ["V", "1g", 0, 0.5, 0.5], ["V", "2i", 0.3631, 0.1835, 0.5141], ["S", "2i", 0.1507, 0.9136, 0.739], ["S", "2i", 0.1599, 0.7493, 0.2454], ["S", "2i", 0.5008, 0.5901, 0.7514]], "relaxed_in": "r²SCAN", "starting_structure": "a calculated one from the Alexandria database"}, "ground_state": {"method": "r²SCAN", "program": "our DFT code", "energy_above_hull_meV_per_atom": 39, "magnetic_order": "antiferromagnetic"}, "notes_on_the_results": {"notes": ["Within 1.5 eV of the Fermi level the density of states, per eV and atom and averaged over about 0.1 eV, is highest (0.86) at −0.55 eV. It stays above half of that from −0.88 to −0.08 eV. Within 1.5 eV of the Fermi level it is lowest (0.20) at +0.80 eV.", "The remaining notes are on the crystal's structure and ground state.", "Against the structure on which the magnetic orders were first compared, the lowest one's relaxation strains the crystal by up to 1.8% and shifts atoms by up to 0.13 Å."]}, "run_times": {"this_property": ["Our DFT code, r²SCAN single point with density of states (20 atoms, 144 k-points, 880-point k-mesh for the density of states, spin-polarised): 4.6 min on 16 vCPUs (AMD EPYC)."]}}